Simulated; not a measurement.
{"formula": "Ti2MnAl", "space_group": "P4/mmm", "property": "electric field gradients and quadrupole couplings", "method": {"name": "r²SCAN", "program": "dft", "known_error": "In our tests on 74 crystals, 83 quadrupole couplings of various elements lay typically 10% from the measured ones, and within 25% four times in five, though small ones can be far off."}, "notes": ["The gradients are for atoms at rest. Vzz is the tensor's principal value of largest size. A coupling is the size of eQVzz/h, for the isotope's tabulated quadrupole moment Q (Stone, IAEA, INDC(NDS)-0833, 2021)."], "caution": "Some of these results are doubtful; see the notes after them.", "values": {"sites": {"Ti": {"Vzz_1e21_V_per_m2": 0.39, "asymmetry": 0.0, "isotope": "49Ti", "quadrupole_coupling_size_MHz": 2.3, "highest_NQR_line_MHz": 0.493}, "Mn": {"Vzz_1e21_V_per_m2": 1.94, "asymmetry": 0.0, "isotope": "55Mn", "quadrupole_coupling_size_MHz": 15.5, "highest_NQR_line_MHz": 4.65}, "Al": {"Vzz_1e21_V_per_m2": -0.39, "asymmetry": 0.0, "Vzz_axis": "along c", "isotope": "27Al", "quadrupole_coupling_size_MHz": 1.39, "highest_NQR_line_MHz": 0.418}}}, "structure": {"cell": {"a": 3.06, "c": 6.18}, "sites": [["Ti", "2g", 0, 0, 0.2245], ["Mn", "1c", 0.5, 0.5, 0], ["Al", "1d", 0.5, 0.5, 0.5]], "relaxed_in": "r²SCAN", "starting_structure": "a calculated one from the Open Quantum Materials Database"}, "ground_state": {"method": "r²SCAN", "program": "dft", "energy_above_hull_meV_per_atom": 51, "magnetic_order": "none"}, "notes_on_the_results": {"notes": ["By Löwdin's projections, Al's p orbital along the axis of Vzz holds 0.97 electrons, and the two across it 0.87 each on average. These counts move charge from anions to cations, so they compare only between sites with like neighbours, and to about 0.03 electron. In our tests an imbalance of under 0.2 electron followed the gradient poorly.", "At Ti and Mn, a coarser mesh of k-points may change the gradient by up to a quarter, or by 0.04 × 10²¹ V/m² where it is small.", "The remaining notes are on the crystal's structure and ground state.", "The crystal lies 51 meV per atom above another structure of this formula, one from the Materials Project in space group F-43m."]}, "run_times": {"this_property": ["r²SCAN single point with electric field gradients (4 atoms, 16,848 k-points): 9 s on 16 vCPUs (AMD EPYC).", "r²SCAN single point with electric field gradients (4 atoms, 6,498 k-points): 24 s on 4 vCPUs (AMD EPYC).", "r²SCAN single point (4 atoms, 3,584 k-points): 21 s on 4 vCPUs (AMD EPYC).", "Together these used 5.4 vCPU-minutes."]}}